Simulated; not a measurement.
{"formula": "Hf2TeS6", "space_group": "C2/m", "property": "band gap under pressure", "method": {"name": "r²SCAN+rVV10, from cells of slightly less and more volume with the shape and atoms relaxed, at 0 K", "program": "dft", "known_error": "In our tests of r²SCAN on nine mostly stiff crystals without moments, the gap's dE/d ln V was on average 1.0 eV from the measured one and its dE/dP 7 meV per GPa, though a soft crystal's error per GPa can be many times that."}, "notes": ["Its molecules, chains or layers are only weakly bound to one another, so the modulus, and any slope per GPa, is rough.", "The slopes leave out spin–orbit coupling, which can change them.", "The remaining notes are on the crystal's structure and ground state.", "The gap in r²SCAN+rVV10 is typically 20 to 30% too narrow, by our tests."], "structure": {"cell": {"a": 16.123, "b": 3.676, "c": 7.354, "beta": 102.36}, "sites": [["Hf", "4i", 0.3307, 0, 0.6625], ["Te", "2a", 0, 0, 0], ["S", "4i", 0.1673, 0, 0.0951], ["S", "4i", 0.1698, 0, 0.5785], ["S", "4i", 0.4932, 0, 0.7389]], "relaxed_in": "r²SCAN+rVV10", "starting_structure": "a calculated one from the Alexandria database"}, "values": {"gap_slope_with_pressure_meV_per_GPa": -131, "gap_slope_with_log_volume_eV": 3.47, "least_direct_gap_slope_with_log_volume_eV": 2.12, "hydrostatic_bulk_modulus_GPa": 26.4}, "ground_state": {"method": "r²SCAN+rVV10", "program": "dft", "energy_above_hull_meV_per_atom": 71, "band_gap_eV": 1.35, "band_gap_with_spin_orbit_eV": 1.35, "magnetic_order": "none"}, "notes_on_the_results": {"notes": ["With 2% less and more volume (steps of 0.02 in ln V), and the shape and atoms relaxed, the pressure changes by +0.59 and −0.46 GPa, which is a bulk modulus of 26.4 GPa. Each 1% of volume changes a by 0.47%, b by 0.12% and c by 0.55%, and the angles too.", "The r²SCAN+rVV10 gap changes by −71 meV when squeezed and by +68 meV when stretched, so dE/d ln V is 3.47 eV and dE/dP is −131.3 meV per GPa.", "The least direct gap changes by −44 meV when squeezed and by +41 meV when stretched, so its dE/d ln V is 2.12 eV and its dE/dP is −80.4 meV per GPa."]}, "run_times": {"this_property": ["r²SCAN+rVV10 relaxation in a fixed cell, 9 runs (9 atoms, 200 k-points): from 11 s (3 steps) to 17 s (4 steps) on 16 vCPUs (AMD EPYC), summing to 2.0 min.", "r²SCAN+rVV10 single point with band energies, 3 runs (9 atoms): from 13 s to 15 s (both of those: 36 k-points, bands at 53 k-points) on 4 vCPUs (AMD EPYC), summing to 42 s.", "Together these used 36 vCPU-minutes."]}}